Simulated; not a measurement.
{"formula": "SrMg4Sn2", "space_group": "P4_2/mnm", "property": "dilute substitutional solute", "of": {"solute": "Al"}, "method": {"name": "r²SCAN supercell, relaxed in a fixed cell and corrected for its strain", "program": "dft", "known_error": "In pure non-magnetic metals, plain r²SCAN missed 22 measured heats of solution by 0.13 eV on average and up to 0.5, 32 changes of volume by 0.6 Å³ and up to 3.8, with transition metals' the worst, and 18 bindings with a vacancy by 0.07 eV and up to 0.2, and all three heats at saturation were 0.3 to 0.7 eV too high; no compound was checked."}, "notes": ["One atom of Al took the place of one of Sn or Mg or Sr in a supercell of 56 atoms that repeats every 12.6 Å, and the atoms were relaxed in the fixed cell. Each of three unlike sites was calculated.", "The values leave out spin–orbit coupling."], "structure": {"cell": {"a": 8.939, "c": 4.61}, "sites": [["Sr", "2a", 0, 0, 0], ["Mg", "8i", 0.1566, 0.5888, 0], ["Sn", "4f", 0.2862, 0.2862, 0]], "relaxed_in": "r²SCAN", "starting_structure": "a calculated one from the Alexandria database"}, "values": {"replaces": "Sn", "heat_of_solution_from_its_element_eV": 0.28, "chemical_potential_of_the_replaced_atom_for_that_heat_from_its_element_eV": -0.78, "heat_of_solution_at_saturation_eV": 0.33, "change_of_volume_Å3_per_solute_atom": -4.0}, "ground_state": {"method": "r²SCAN", "program": "dft", "energy_above_hull_meV_per_atom": 17, "magnetic_order": "none"}, "notes_on_the_results": {"notes": ["Its heat of solution on Sn is 0.28 eV, counted from fcc Al (space group Fm-3m). That is for the growth of the host that favours the solute most, with a chemical potential, counted from the element at 0 K, of −0.78 eV for Sn, in equilibrium with elemental Mg and solid Mg₂Sn from the Materials Project. The heat would be 0.44 eV on Mg and 2.42 eV on Sr, in the growth that favours each. At saturation the heat on Sn is 0.33 eV, with chemical potentials, counted from the elements at 0 K, of −0.05 eV for Al and −0.78 eV for Sn, in equilibrium with elemental Mg, solid Mg₂Sn from the Materials Project and solid Mg₃Al₂ from OQMD. That heat depends on how stable solid Mg₃Al₂ really is, for which only a predicted structure was used. The higher the heat at saturation, the less dissolves.", "With the Al on Sn, relaxing moves the nearest atoms: 6 Mg by 0.07 Å inwards on average. The Al ends 0.05 Å off the site, and as nearest neighbours has 6 Mg at 2.87 Å. By the cell's stress and the host's bulk modulus, each atom of Al would shrink the crystal by 4.0 Å³, or 15% of a mean atom's volume. This state has no moments, and no run started with one on the solute.", "On Mg the Al would change the volume by −7.3 Å³, and has 3 Sn at 2.86 to 2.92 Å and 6 Mg at 3.09 to 3.26 Å. On Sr it would change the volume by −5.9 Å³, and has 6 Sn at 3.54 to 3.64 Å and 12 Mg at 3.88 to 3.91 Å.", "No site between the atoms was calculated. Each cell was relaxed again after the Al had been pushed 0.3 Å off its place, so that no symmetry could hold it. That gained no more than 0.02 eV. A lower form may still have been missed. Zero-point motion and the entropy of vibrations are left out."]}, "run_times": {"this_property": ["Choice of a supercell: 2 s on 16 vCPUs (AMD EPYC).", "r²SCAN single point (14 atoms, 500 k-points): 34 s on 4 vCPUs (AMD EPYC 9R45).", "r²SCAN single point, 5 runs: from 25 s (14 atoms, 500 k-points) to 5.9 min (56 atoms, 5×5×5 k-mesh) on 16 vCPUs (Intel Xeon), summing to 11 min.", "r²SCAN relaxation in a fixed cell, 9 runs (56 atoms, 16 k-points): from 44 s (4 steps) to 2.4 min (7 steps) on 16 vCPUs, summing to 11 min.", "Together these used 5.9 vCPU-hours.", "Its runs, timed or not, include those on the perfect crystal, but not any shared ones behind its elements' energies and its competing phases."]}}